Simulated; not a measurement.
{"formula": "Ra2YbSnO6", "space_group": "Fm-3m", "property": "band gap", "method": {"name": "HSE06, without phonons or spin–orbit coupling", "program": "dft", "known_error": "In our tests HSE06 left no gap in two magnets that are measured to have one of about 1 eV or more."}, "notes": ["The calculation keeps the crystal's symmetry, so it could miss a gap that needs orbitals or charges to order, or atoms to pair.", "The remaining notes are on the crystal's structure and ground state.", "Nearly all the compounds of Ra from which the hull is built are copies of like elements' compounds, so a missing competing phase is likelier than usual.", "r²SCAN binds trivalent Yb too weakly, by about 0.6 eV for each Yb atom beyond its usual error, and divalent YbCl₂ by 0.4, in our tests against measurement. It also puts Yb's filled 4f levels too high, which narrows the gap of a compound of divalent Yb or closes it.", "r²SCAN can give a metal moments that are too large, or that the real one lacks, and can choose the wrong order."], "caution": "The crystal's structure or ground state is in some doubt; see the notes after the results.", "structure": {"cell": {"a": 8.502}, "sites": [["Ra", "8c", 0.25, 0.25, 0.25], ["Yb", "4a", 0, 0, 0], ["Sn", "4b", 0.5, 0.5, 0.5], ["O", "24e", 0.2554, 0, 0]], "relaxed_in": "r²SCAN", "starting_structure": "a guess, made by putting other elements into another crystal's structure, with its cell estimated from like compounds, by learned potentials and a fit to DFT's volumes"}, "values": {"band_gap_eV": 0.0}, "ground_state": {"method": "r²SCAN", "program": "dft", "energy_above_hull_meV_per_atom": 3, "band_gap_eV": 0.0, "band_gap_with_spin_orbit_eV": 0.0, "magnetic_order": "antiferromagnetic"}, "notes_on_the_results": {"notes": ["The remaining notes are on the crystal's structure and ground state.", "A distortion to a lower symmetry strains the crystal by up to 0.2% and shifts atoms by up to 0.01 Å, which is averaged out in the structure that is given.", "With an open 4f shell on Yb, the crystal may really have a gap: in our tests r²SCAN left none in NaYbS₂, to which HSE06 gave 2.2 eV."]}, "run_times": {"this_property": ["HSE06 single point with band energies (20 atoms, 18 k-points, bands at 9 k-points, spin-polarised): 26 min on 32 vCPUs (Intel Xeon)."]}}